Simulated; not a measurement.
{"formula": "KNaYF5", "space_group": "C2/c", "property": "effective masses", "method": {"name": "r²SCAN without spin–orbit coupling or phonons, as the bare bands' conductivity masses, averaged over each edge's carriers at 300 K", "program": "The DFT code and BoltzTraP2 26.3.1", "known_error": "We have no test on bands as narrow as its holes', whose masses depend strongly on the functional, and whose real carriers often hop as small polarons, while in our tests the electrons' masses of 12 semiconductors were 8% off HSE06's."}, "notes": ["A carrier's mass is the harmonic mean over directions.", "The distance to the next band is the least at one k-point, among the states within 0.1 eV of the edge.", "A density-of-states mass gives the effective density of states at 300 K, and can lie under the conductivity mass where a band isn't parabolic.", "Values are capped at 50 mₑ. A heavier mass is only rough, and the interpolation's noise can make it far too light.", "The remaining notes are on the crystal's structure and ground state.", "The gap of a halide in r²SCAN is typically 25 to 35% too narrow, by our tests."], "structure": {"cell": {"a": 7.282, "b": 10.54, "c": 8.207, "beta": 110.82}, "sites": [["K", "4e", 0, 0.3398, 0.25], ["Na", "4e", 0, 0.6809, 0.25], ["Y", "4a", 0, 0, 0], ["F", "4e", 0, 0.0767, 0.25], ["F", "8f", 0.1067, 0.185, 0.6052], ["F", "8f", 0.1955, 0.4493, 0.9331]], "relaxed_in": "r²SCAN", "starting_structure": "a calculated one from the Alexandria database"}, "values": {"electron_mass_mₑ": 0.64, "electron_masses_by_direction_mₑ": {"at 16° from c": 0.61, "along b": 0.64, "at 16° from the normal to the bc plane": 0.66}, "electron_density_of_states_mass_mₑ": 0.63, "effective_density_of_conduction_states_at_300_K_per_cm3": 1.3e+19, "conduction_bottom_at": "Γ", "distance_to_the_next_conduction_band_eV": 1.75, "hole_mass_mₑ": 24, "hole_masses_by_direction_mₑ": {"along b": 15, "at 4° from the normal to the bc plane": 21, "at 4° from c": "over 50"}, "hole_density_of_states_mass_mₑ": 19, "effective_density_of_valence_states_at_300_K_per_cm3": 2e+21, "valence_top_at": "Γ", "distance_to_the_next_valence_band_eV": 0.0}, "ground_state": {"method": "r²SCAN", "program": "dft", "energy_above_hull_meV_per_atom": 92, "magnetic_order": "none"}, "notes_on_the_results": {"notes": ["Holes, whose edge lies at Γ: 15.1 mₑ along b, 20.9 at 4° from the normal to the bc plane and 86 at 4° from c, with a harmonic mean of 23.9. Their density-of-states mass, with all bands and valleys, is 18.8 mₑ. At the edge's own wavevector, the next band lies 0.09 eV lower. Among the states within 0.1 eV of the edge, that vertical distance falls to zero."]}, "run_times": {"this_property": ["r²SCAN single point with band energies, 5 runs (16 atoms, 30 k-points): from 9 s (bands at 55 k-points) to 34 s (bands at 320 k-points) on 16 vCPUs (Intel Xeon), summing to 1.9 min.", "BoltzTraP2, band interpolation and Boltzmann transport (16 atoms, 16 bands, 402 irreducible k-points): 8 s on 4 vCPUs (AMD EPYC).", "Together these used 31 vCPU-minutes."]}}